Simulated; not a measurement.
{"property": "capture of carriers at a defect's level", "host": "α-Al₂O₃", "formula": "Al2O3", "space_group": "R-3c", "defect": "C on a site of O next to C on a site of O", "symbol": "C_O–C_O", "level": "(-2/-3)", "method": "Every value is calculated by DFT, and not measured, in our plane-wave PAW DFT code. Each is under its method's name: the screened hybrid HSE06; DD-r²SCAN, which is r²SCAN with a share of 1/ε∞ = 0.322 of unscreened exact exchange; the middle-range hybrid HISS; or plain r²SCAN, whose gap is too narrow. The cell has 190 sites, on r²SCAN's lattice, with one mean-value k-point and smooth cutoffs centred on 510 eV (HSE06 and HISS) and 540 eV (DD-r²SCAN and r²SCAN). Each charge's start came from a search of many sites, shapes and spins in r²SCAN and HSE06, on an earlier build. HSE06 relaxed those starts. To find two states that a downhill path joins, one charge's structure is then given the other charge and relaxed. Each method relaxed both states at those spins, and followed each along the line through the minima, with closed shells kept unpolarised. Lower electronic states were searched for at both minima's structures, and not at the other points. The points take a looser SCF tolerance than the default, which moved a test's energy by under 0.2 meV. Where the carrier leaves its orbital on the defect, the difference of the two curves is extended as a straight line. Levels have Kumagai and Oba's correction (Phys. Rev. B 89, 195205), and count from that method's own band edges. The ions beyond the cell are added, as a second vibration that a point charge displaces, to the relaxation energies, Huang–Rhys factors, light, barriers and cross-sections. Cross-sections follow Alkauskas, Yan and Van de Walle (Phys. Rev. B 90, 075202), on each method's anharmonic curves. All take HSE06's electron–phonon coupling with the bands within 26 meV of the edge, uncorrected for the cell's charge, and a point charge's Sommerfeld factor at HSE06's harmonic mean mass. That analysis is by our own code. There is no spin–orbit coupling, dispersion term, vibrational entropy or narrowing of the gap by vibrations.", "lab_check": {"result": "This kind missed most of the marks that were set before it was compared with measurements. Only its levels passed. The figures are HSE06's, mostly for Si, Ge and GaN, and no gate oxide or silicon nitride was checked.", "levels": "Passed in HSE06 and DD-r²SCAN, and missed in the other two. 55 of 57 were found, and missed by 0.13 eV on average (10% of the gap), and by up to 0.67. DD-r²SCAN's missed by 0.13, HISS's by 0.18 and r²SCAN's by 0.28. Differences within a host missed by 0.14 eV, which is 90% of their mean size, though those over 0.2 eV had the right sign in 93% of pairs. The only three in oxides (Ga₂O₃ and ZnO) were all about 0.4 eV too shallow (34 to 71% of their depth). HSE06's gaps of GaN and AlN are 8% too narrow, and the other hybrids' 5 to 16% too wide. Oxides' gaps may be further off.", "relaxation_energies": "Missed. 20 were too large by 0.17 eV on average (53% of the measured mean), as an offset and not a factor, and the other hybrids' were larger still. In GaN about 0.07 eV of that comes from how the measured ones are defined. Changes within a host were good to 28%, and those over 0.1 eV had the right sign in 96% of pairs. Ten phonon energies were 37% too low, largely as they leave out the ions beyond the cell.", "light": "Missed. All 16 energies were too low, by 0.45 eV on average (17%; DD-r²SCAN's missed by 12% and HISS's by 11%) and by up to 1.3 in ZnO, though changes over 0.2 eV within a host all had the right sign. Ten widths in GaN were within 11% on average, but their order was unreliable.", "cross_sections": "Missed badly. 30 of 44 got a value. The 16 that release under three times their relaxation energy were off by a median factor of 10, and by up to 10⁵. The other 14 were off by a median factor of about 6,000, and by up to 10¹⁰ or more, nearly all too low, as were all 7 at attractive centres.", "barriers": "Missed. The cross-sections' own had a value for only 11, which missed by 0.02 eV on average, or as much as their size. Of the 16 classical barriers on the curves, 8 were under 0.1 eV, and the rest were 0.12 to 2.3 eV. So a high barrier or a small cross-section here doesn't show that the real capture is slow."}, "known_error": "A random sample, of 69 levels of 25 defects, was repeated in HSE06 in a cell about twice as large, at one k-point. In gaps over 2 eV the levels moved by 0.3% of the gap on average, the relaxation energies by 1.5% of their mean and the barriers by 5% of theirs. In narrower gaps those were 1.3%, 7% and 27%, the last mostly in a few cases. Cross-sections typically moved under twofold, but at worst by over 10⁵ (in Ge). By the later, fuller set of those repeats, about one in nine distances between the minima, and one in seven Huang–Rhys factors, moved by 10% or more. Searching 26 crossings in all coordinates changed their barriers by about 20% of their mean, and lowered 5 by over 0.1 eV. In a small cell, VASP's HSE06 repeated 172 sums of the two relaxation energies to 0.3% of their mean in the wider gaps, and to 0.5% in the narrower. In one more it ended in another electronic state, and was 55% higher. A barrier that rests on an extended curve is rough. Searching 61 defects again, with three times the random moves, found a lower state at 7 of their 183 stable charges (4%).", "definitions": "Q is the mass-weighted distance along the straight line from the higher charge's minimum (x = 0) to the lower's (x = 1). A charge's relaxation energy is its energy at the other's structure above its own minimum. Its phonon energy is from the cell's curvature along Q about that minimum, and its Huang–Rhys factor counts the phonons in its relaxation. A barrier on the curves is the least classical energy at which the two states meet, with the carrier at its band's edge. Tunnelling or a crossing off the line can make a real activation energy far lower, and a repulsive centre's field adds to it. Marcus's is (released − λ)²/4λ, for the mean relaxation energy λ, where the two are within twofold. A capture is inverted if it releases more than the final charge's relaxation energy. Light's energies are vertical ones, between the level and that band's edge. They're given where they lie in the gap and both charges keep the carrier on the defect, and don't show that it glows. A width is at half height, for a Gaussian. It takes one vibration along the line for all those in the cell, and so is narrower than they would give wherever soft and stiff ones both take part. A cross-section is for direct capture by many phonons alone, into one final structure, and is the coefficient over √(3kT/m), with the density-of-states mass. It leaves out capture through excited or hydrogen-like states, other vibrations, Auger capture and light, so a real one can be far larger. The carrier is taken to be in its band, though many oxides trap holes by themselves. A host's atom between the sites, with an empty site beside it, has sometimes just swung aside by about 1 Å, with its bonds whole. A small v is a vacancy.", "notes_with_values_in_HSE06_unless_they_name_another_method": ["Some of these results are doubtful; see the notes after them."], "band_gap_eV": {"HSE06": 8.11, "DD-r²SCAN": 10.15, "HISS": 9.45, "r²SCAN": 7.15}, "level_above_valence_band_eV": {"HSE06": 7.03, "DD-r²SCAN": 8.03, "HISS": 7.68, "r²SCAN": 6.11}, "distance_between_the_minima_u½Å": {"HSE06": 2.93, "DD-r²SCAN": 2.91, "HISS": 2.99, "r²SCAN": 2.81}, "longest_move_of_an_atom_Å": {"HSE06": 0.45, "DD-r²SCAN": 0.44, "HISS": 0.46, "r²SCAN": 0.42}, "part_of_each_relaxation_energy_from_ions_beyond_the_cell_eV": 0.39, "states": [{"charge": -2, "net_spin_μB": 0, "structure_in_HSE06": "One C lies 0.45 Å from a 4-fold site of O, with 1 C at 1.85 Å and 4 Al at 1.86 to 2.23 Å. One C lies 0.44 Å from a 4-fold site of O, with 1 C at 1.85 Å and 4 Al at 1.89 to 2.06 Å. Those two atoms are 1.85 Å apart.", "relaxation_energy_eV": {"HSE06": 2.08, "DD-r²SCAN": 2.21, "HISS": 2.28, "r²SCAN": 1.89}, "phonon_energy_meV": {"HSE06": 54, "DD-r²SCAN": 55, "HISS": 57, "r²SCAN": 49}, "Huang_Rhys_factor": {"HSE06": 35.0, "DD-r²SCAN": 37.0, "HISS": 37.0, "r²SCAN": 34.0}}, {"charge": -3, "net_spin_μB": 1, "structure_in_HSE06": "One C lies on a 4-fold site of O, with 4 Al at 1.84 to 1.92 Å. One C lies on a 4-fold site of O, with 4 Al at 1.86 to 1.97 Å. Those two atoms are 2.68 Å apart.", "relaxation_is_a_rough_one_from_an_extended_curve_in": "HSE06 and r²SCAN", "relaxation_energy_eV": {"HSE06": 2.96, "DD-r²SCAN": 3.12, "HISS": 3.23, "r²SCAN": 2.78}, "phonon_energy_meV": {"HSE06": 52, "DD-r²SCAN": 53, "HISS": 53, "r²SCAN": 52}, "Huang_Rhys_factor": {"HSE06": 53.0, "DD-r²SCAN": 55.0, "HISS": 57.0, "r²SCAN": 49.0}}], "electron_capture": {"reaction": "C_O–C_O(-2) + e⁻ → C_O–C_O(-3)", "centre": "repulsive", "energy_released_eV": {"HSE06": 1.09, "DD-r²SCAN": 2.12, "HISS": 1.77, "r²SCAN": 1.04}, "barrier_on_the_curves_eV": {"DD-r²SCAN": 0.08}, "Marcus's_barrier_eV": {"HSE06": 0.2, "DD-r²SCAN": 0.03, "HISS": 0.09, "r²SCAN": 0.18}, "absorbed_light_that_frees_the_carrier_eV": {"HSE06": 3.17, "DD-r²SCAN": 4.33, "HISS": 4.05, "r²SCAN": 2.92}, "direct_multiphonon_cross_section_at_300_K_cm²": {"HSE06": 1.5e-24, "DD-r²SCAN": 1.8e-21, "HISS": 9e-23, "r²SCAN": 4.8e-24}, "its_range_among_the_hybrids_in_decades": 3.1, "in_HSE06": {"coupling_eV_per_u½Å": 0.0042, "coupling_taken_at": "C_O–C_O(-3)", "Sommerfeld_factor_at_300_K": 0.00023, "coefficient_at_300_K_cm³_per_s": 2.8e-17, "cross_section_cm²": {"150 K": "under 1e-24", "450 K": 4.8e-23}}}, "hole_capture": {"reaction": "C_O–C_O(-3) + h⁺ → C_O–C_O(-2)", "centre": "attractive", "energy_released_eV": {"HSE06": 7.03, "DD-r²SCAN": 8.03, "HISS": 7.68, "r²SCAN": 6.11}, "barrier_on_the_curves_eV": {"HSE06": "over 2.5", "DD-r²SCAN": "over 2.5", "HISS": "over 2.5", "r²SCAN": "over 2.5"}, "Marcus's_barrier_eV": {"HSE06": 2.01, "DD-r²SCAN": "over 2.5", "HISS": 2.2, "r²SCAN": 1.53}, "emitted_light_eV": {"HSE06": 4.94, "DD-r²SCAN": 5.82, "HISS": 5.4, "r²SCAN": 4.23}, "its_width_at_0_K_eV": {"HSE06": 0.69, "DD-r²SCAN": 0.72, "HISS": 0.72, "r²SCAN": 0.67}, "doubts_on_the_cross_section": "In HSE06 the capture releases over three times its relaxation energy, where one vibration gives far too little, and other routes usually take over. An attractive centre often captures much faster through its hydrogen-like states.", "direct_multiphonon_cross_section_at_300_K_cm²": {"HSE06": "under 1e-24", "DD-r²SCAN": "under 1e-24", "HISS": "under 1e-24", "r²SCAN": "under 1e-24"}, "in_HSE06": {"coupling_eV_per_u½Å": 0.012, "coupling_taken_at": "C_O–C_O(-3)", "Sommerfeld_factor_at_300_K": 46.0}}, "agreement_between_methods": {"the_level_lies": {"in the gap's upper half": "HSE06, DD-r²SCAN, HISS and r²SCAN"}, "the_lower_barrier_on_the_curves_is": {"the electron's": "HSE06, DD-r²SCAN, HISS and r²SCAN"}, "the_electron's_capture_is": {"not inverted": "HSE06, DD-r²SCAN, HISS and r²SCAN"}, "the_hole's_capture_is": {"inverted": "HSE06, DD-r²SCAN, HISS and r²SCAN"}, "range_of_λ_among_the_hybrids_as_percent_of_its_mean": 9}, "atoms_in_HSE06": {"orbital_that_takes_the_carrier": "By Löwdin's projections at x = 0.5 and one k-point, which can make like atoms differ, it has 40% on C2 (mostly p), 30% on C1 (mostly p) and 8% on Al7 (mostly s), and 1% on the half of the atoms that is furthest from the defect.", "bonds_and_near_distances_that_change_most_Å_from_-2_to_-3": ["C1–C2 1.85 → 2.68", "Al7–C1 2.225 → 1.923", "Al6–C2 2.062 → 1.933", "O1–Al1 2.407 → 2.284", "Al1–O4 1.827 → 1.943", "Al1–O2 1.916 → 2.026", "Al7–O3 1.949 → 2.055"], "columns": "atom | place at x = 0, in Å from the defect's middle | move to x = 1, in Å | moments at x = 0 and 1, in μB | Bader charges likewise", "nearest_atoms": ["C1 | -0.31 -0.47 0.73 | -0.03 -0.24 0.33 | 0.00 0.21 | -2.34 -2.80", "C2 | 0.31 0.47 -0.73 | 0.23 0.20 -0.33 | 0.00 0.43 | -2.27 -2.54", "Al1 | 1.52 -0.55 0.39 | -0.17 0.05 -0.08 | 0.00 0.04 | 2.52 2.51", "Al2 | -1.18 0.76 -1.85 | 0.05 0.00 0.00 | 0.00 0.04 | 2.54 2.53", "Al3 | -1.09 0.84 1.86 | 0.02 -0.05 0.00 | 0.00 0.02 | 2.53 2.52", "Al4 | -1.01 -1.92 -0.34 | 0.02 0.00 0.09 | 0.00 0.02 | 2.55 2.54", "Al5 | 1.20 2.11 -0.18 | 0.05 0.06 -0.03 | 0.00 0.04 | 2.53 2.54", "Al6 | 1.14 -0.67 -2.25 | 0.04 0.01 -0.08 | 0.00 0.04 | 2.55 2.55", "Al7 | -1.09 -1.88 2.26 | -0.04 -0.01 0.09 | 0.00 0.05 | 2.57 2.55", "O1 | 0.56 -2.09 -1.21 | 0.00 0.05 0.01 | 0.00 0.00 | -1.73 -1.74", "O2 | 2.82 -0.67 -1.01 | 0.02 0.00 -0.04 | 0.00 0.00 | -1.74 -1.74", "O3 | -0.37 -3.27 1.10 | -0.01 -0.09 0.01 | 0.00 0.01 | -1.74 -1.74", "O4 | 2.29 -2.04 1.12 | -0.01 0.02 -0.02 | 0.00 0.00 | -1.74 -1.74"]}, "curves_in_HSE06": {"columns": "x | Q in u½Å | the cell's energy in eV above its own minimum, of C_O–C_O(-2) | of C_O–C_O(-3). Brackets mark a point that the curve leaves out, as one charge's electrons are changing their state there or before it, and a dash one that wasn't obtained.", "points": ["-0.65 | -1.91 | 2.690 | (4.941)", "-0.53 | -1.55 | 1.474 | (3.735)", "-0.39 | -1.14 | 0.651 | (2.923)", "-0.26 | -0.75 | 0.241 | (2.523)", "0.00 | 0.00 | 0.000 | (2.294)", "0.25 | 0.73 | 0.144 | 1.492", "0.50 | 1.47 | 0.500 | 0.672", "0.75 | 2.20 | 1.015 | 0.169", "1.00 | 2.93 | 1.687 | 0.000", "1.23 | 3.60 | 2.457 | 0.145", "1.46 | 4.29 | 3.439 | 0.610", "1.69 | 4.97 | 4.640 | 1.415", "1.93 | 5.66 | 6.148 | 2.618"]}, "host_crystal": {"primitive_cell_Å": ["-4.7596 0.0000 0.0000", "2.3798 -4.1219 0.0000", "-2.3798 1.3740 4.3321"], "supercell_matrix": [[-2, -3, -1], [0, 2, -1], [3, 0, -1]], "nearest_image_Å": 12.7, "means_over_directions_in_r²SCAN": {"optical_permittivity": 3.1, "static_permittivity": 10.1, "mean_longitudinal_optical_phonon_meV": 108}, "masses_of_one_band_and_valley_in_HSE06": {"electron": {"density_of_states": 0.38, "harmonic_mean": 0.38}, "hole": {"density_of_states": 2.1, "harmonic_mean": 0.9}}}, "notes_on_the_results": {"notes_with_values_in_HSE06_unless_they_name_another_method": ["At the other charge's structure C_O–C_O(-2) has a lower electronic state than the one whose values are given: by 0.09 eV in HSE06 (net spin 0 μB), 0.33 eV in DD-r²SCAN (net spin 0 μB), 0.28 eV in HISS (net spin 0 μB) and 0.11 eV in r²SCAN (net spin 0 μB).", "This C_O–C_O(-3) lies 0.77 eV above the lowest that was found at that charge, and so is metastable. The level between the two charges' lowest states is at 6.25 eV from the valence band's edge.", "C_O–C_O(-3) is never the lowest charge (a negative U), by at least 0.20 eV: -2 and -4 are equal at 6.05 eV from the valence band's edge."]}, "run_times": ["HSE06 relaxation and search for lower electronic states in our DFT code, 4 runs (190 atoms): 18 to 30 s each on one H100.", "HSE06 in our DFT code: both charges' relaxations, the points of both curves, and the searches for lower electronic states (190 atoms): 153 s on one H100.", "HSE06 relaxation of the perfect supercell, and band edges in the primitive cell, in our DFT code (190 atoms): 22 s on one H200.", "HSE06 electron–phonon couplings with the band edges in our DFT code (190 atoms): 71 s on one H100.", "DD-r²SCAN in our DFT code: both charges' relaxations, the points of both curves, and the searches for lower electronic states (190 atoms): 179 s on one H100.", "DD-r²SCAN relaxation of the perfect supercell, and band edges in the primitive cell, in our DFT code (190 atoms): 14 s on one H200.", "HISS in our DFT code: both charges' relaxations, the points of both curves, and the searches for lower electronic states (190 atoms): 326 s on one H100.", "HISS relaxation of the perfect supercell, and band edges in the primitive cell, in our DFT code (190 atoms): 28 s on one H200.", "r²SCAN in our DFT code: both charges' relaxations, the points of both curves, and the searches for lower electronic states (190 atoms): 639 s on 32 vCPUs (Intel Xeon 6975P-C).", "r²SCAN relaxation of the perfect supercell, and band edges in the primitive cell, in our DFT code (190 atoms): 12 s on 32 vCPUs (AMD EPYC)."]}